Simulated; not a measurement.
{"formula": "Y3NiGe3", "space_group": "C2/m", "property": "electric field gradients and quadrupole couplings", "method": {"name": "r²SCAN", "program": "our DFT code", "known_error": "In our tests on 74 crystals, 83 quadrupole couplings of various elements lay typically 10% from the measured ones, and within 25% four times in five, though small ones can be far off."}, "notes": ["The gradients are for atoms at rest. Vzz is the tensor's principal value of largest size. A coupling is the size of eQVzz/h, for the isotope's tabulated quadrupole moment Q (Stone, IAEA, INDC(NDS)-0833, 2021). A site's number counts its element's sites in the structure's order.", "The gradient at Ni is less sure than the known error says. In our repeats of gradients over 0.3 × 10²¹ V/m² that passed our other checks, our DFT code's and VASP's sizes differed by over a quarter at 17 of 48 sites of Ni and 12 of 44 of Ir, against 4% of all others."], "caution": "Some of these results are doubtful; see the notes after them.", "structure": {"cell": {"a": 10.538, "b": 4.219, "c": 13.85, "beta": 110.34}, "sites": [["Y", "4i", 0.0328, 0, 0.3831], ["Y", "4i", 0.0977, 0, 0.9211], ["Y", "4i", 0.2468, 0, 0.2297], ["Ni", "4i", 0.2528, 0, 0.6015], ["Ge", "4i", 0.3553, 0, 0.4562], ["Ge", "4i", 0.3736, 0, 0.9223], ["Ge", "4i", 0.4568, 0, 0.7613]], "relaxed_in": "r²SCAN", "starting_structure": "a calculated one from the Alexandria database"}, "values": {"sites": {"Y1": {"Vzz_1e21_V_per_m2": 1.28, "asymmetry": 0.24}, "Y2": {"Vzz_1e21_V_per_m2": 1.46, "asymmetry": 0.82}, "Y3": {"Vzz_1e21_V_per_m2": -1.77, "asymmetry": 0.64}, "Ni": {"Vzz_1e21_V_per_m2": -2.65, "asymmetry": 0.51, "isotope": "61Ni", "quadrupole_coupling_size_MHz": 10.4, "highest_NQR_line_MHz": 5.41}, "Ge1": {"Vzz_1e21_V_per_m2": 11.9, "asymmetry": 0.23, "Vzz_axis": "along a", "isotope": "73Ge", "quadrupole_coupling_size_MHz": 56.4, "highest_NQR_line_MHz": 9.35}, "Ge2": {"Vzz_1e21_V_per_m2": -9.76, "asymmetry": 0.22, "Vzz_axis": "along b", "isotope": "73Ge", "quadrupole_coupling_size_MHz": 46.3, "highest_NQR_line_MHz": 7.68}, "Ge3": {"Vzz_1e21_V_per_m2": 10.1, "asymmetry": 0.34, "Vzz_axis": "towards a neighbouring Ge", "isotope": "73Ge", "quadrupole_coupling_size_MHz": 47.8, "highest_NQR_line_MHz": 7.88}}}, "ground_state": {"method": "r²SCAN", "program": "our DFT code", "energy_above_hull_meV_per_atom": 6, "magnetic_order": "none"}, "notes_on_the_results": {"notes": ["By Löwdin's projections, Ge1's p orbital along the axis of Vzz holds 0.92 electrons, and the two across it 1.14 each on average; Ge2's p orbital along the axis of Vzz holds 1.16 electrons, and the two across it 0.96 each on average; Ge3's p orbital along the axis of Vzz holds 0.91 electrons, and the two across it 1.15 each on average. These counts move charge from anions to cations, so they compare only between sites with like neighbours, and to about 0.03 electron. In our tests such counts followed large changes of a gradient, but not always those of about 10%.", "At Y1, Y2, Y3 and Ni, a coarser mesh of k-points may change the gradient by up to a quarter, or by 0.04 × 10²¹ V/m² where it is small.", "Where the asymmetry is near 1, Vzz's sign and axis say little."]}, "run_times": {"this_property": ["Our DFT code, r²SCAN single point with electric field gradients, 2 runs (14 atoms): 21 s (400 k-points) and 35 s (735 k-points) on 16 vCPUs (AMD EPYC).", "Our DFT code, r²SCAN single point (14 atoms, 400 k-points): 35 s on 16 vCPUs (AMD EPYC).", "Together these used 24 vCPU-minutes."]}}